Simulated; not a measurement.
{"formula": "CsMnH3", "space_group": "P6_3/mmc", "property": "relaxed structure and formation energy", "method": {"name": "r²SCAN", "program": "dft", "known_error": "On compounds other than oxides and halides in our tests, it missed measured formation enthalpies by 0.06 eV per atom and volumes by 1.6% on average. Its competing phases and elements may have used any of our builds. Put on one zero, their energies agreed within 0.13 meV per atom in nine of ten, but about one magnetic run in fifty ended in another state."}, "notes": ["A learned potential took the relaxation's first steps, and DFT finished it. No distortion of lower symmetry was looked for, except any that an order of spins or orbitals brings, so the crystal may be unstable against one.", "The hull is built from a list of measured and predicted phases of these elements, in the same method. Most of those were relaxed by a learned potential and then loosely by DFT, which in a few left the potential's cell as it was.", "In our tests the cohesive energies of 22 transition metals missed by 0.4 eV per atom on average, and a compound carries its elements' errors in proportion.", "The formation energy leaves out zero-point energy, which matters with so much hydrogen.", "The formation energy is relative to bcc Cs, antiferromagnetic δ-Mn (lower in r²SCAN than its usual form) and H₂ molecules.", "Our list of phases has no other structure of this formula, so none was compared.", "Its gap is called direct or indirect in the zone of the magnetic cell, which is twice as large as the crystal's primitive cell and folds its bands.", "r²SCAN can choose the wrong magnetic order, or give one to a crystal that really has none."], "caution": "Some of these results are doubtful; see the notes after them.", "values": {"formation_energy_eV_per_atom": -0.191, "energy_above_hull_meV_per_atom": 11, "cohesive_energy_eV_per_atom": 2.37, "band_gap_eV": 1.18, "gap_is_direct": false, "least_direct_gap_eV": 1.26, "density_g_per_cm3": 3.49, "volume_Å3_per_atom": 18.16, "magnetic_order": "antiferromagnetic", "kind_of_order_is_decided_in_this_method": true, "net_moment_μB_per_formula_unit": 0.0, "dimensions_of_bonding": 3, "is_polar": false, "nearest_neighbours_Å": {"Mn–H": 1.92, "Cs–H": 3.22}, "neighbours": {"Cs": "12 H (6 at 3.22 and 6 at 3.43 Å) [distorted CsH₁₂ anticuboctahedron]", "Mn": "6 H at 1.92 Å and 2 Mn at 2.58 Å (Mn–Mn–Mn 180°) [MnH₆ octahedron, angles 80 to 100°]", "H": "2 Mn at 1.92 Å (84° apart) and 4 Cs (2 at 3.22 and 2 at 3.43 Å)"}, "shortest_distances_of_other_pairs_Å": {"Cs–Mn": 3.9}, "lowest_mixture_of_other_formulas": [{"formula": "Cs3Mn2H9", "space_group": "P6_3/mmc", "share_of_atoms": 0.933, "formation_energy_eV_per_atom": -0.217, "structure_is_by_analogy": true}, {"formula": "Mn", "share_of_atoms": 0.067}], "energy_above_that_mixture_meV_per_atom": 11}, "structure": {"cell": {"a": 6.381, "c": 5.151}, "sites": [["Cs", "2c", "1/3", "2/3", 0.25], ["Mn", "2a", 0, 0, 0], ["H", "6h", 0.8712, 0.7424, 0.25]], "relaxed_in": "r²SCAN", "before_relaxation": {"source": "a calculated one, made by putting other elements into a structure from the Materials Project or the Crystallography Open Database and relaxing it with the learned potential PET-OMat", "space_group": "P6_3/mmc", "cell": {"a": 6.432, "c": 4.738}, "sites": [["Cs", "2c", "1/3", "2/3", 0.25], ["Mn", "2a", 0, 0, 0], ["H", "6h", 0.8831, 0.7662, 0.25]]}}, "notes_on_the_results": {"notes": ["Through its 6 H, Mn shares faces with 2 Mn. That count leaves out Cs.", "The relaxed crystal is itself among the listed phases, one built by analogy with a form of CsMnI₃.", "Against the structure on which the magnetic orders were first compared, the lowest one's relaxation strains the crystal by up to 2.8% and shifts atoms by up to 0.06 Å.", "Without a U, the gap in r²SCAN of a compound with moments on an open d shell can be several times too narrow."]}, "run_times": {"relaxation_and_ground_state": ["r²SCAN single point, 7 runs (10 atoms, spin-polarised): from 6 s (80 k-points) to 20 s (640 k-points) on 4 vCPUs (Intel Xeon), summing to 82 s.", "r²SCAN single point, 8 runs (20 atoms, spin-polarised): from 6 s to 10 s (both of those: 144 k-points, light settings) on 16 vCPUs (AMD EPYC), summing to 63 s.", "r²SCAN relaxation, 5 runs (spin-polarised): from 6 s (10 atoms, 288 k-points, 2 steps) to 17 s (20 atoms, 72 k-points, 10 steps) on 16 vCPUs (AMD EPYC), summing to 55 s.", "r²SCAN single point with band energies, 2 runs (20 atoms, 108 k-points, spin-polarised): 8 s (bands at 8 k-points) and 16 s (bands at 55 k-points) on 16 vCPUs (AMD EPYC).", "Together these used 43 vCPU-minutes."]}}